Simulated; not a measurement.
{"property": "migration barrier of a dopant or an impurity", "host": "Ge", "host_structure": "diamond-cubic", "guest": "Hf", "defect": "interstitial Hf", "charge": 2, "unpaired_electrons": 2, "choice_of_charge": "A rough first look in r²SCAN tried the charges +2, +1 and 0, and set aside +1 and 0, for which it had no lowest form that held its carriers. This one was taken as the only one left. It needn't be the stable one at a given Fermi level.", "definition": "The highest point of the lowest path that was found on which the guest can travel without end in at least one direction, counted from the defect's lowest form (a form is a relaxed local minimum), at a fixed charge and spin. As for diffusion in equilibrium, the path needn't pass through that form, though a guest that starts there has to get out of it first. The guest may take a host atom's site while that atom stays beside it (within 3.3 Å for the lowest form, unless the path has a lower one, and about 4.7 Å on the way, or 0.3 Å more in the larger cell). It leaves out the energy to form the defect, and any trapping at others.", "method": "Plane-wave PAW DFT in our DFT code, on the host's r²SCAN lattice, with the supercell fixed and all atoms free. Forms were relaxed from many starts and joined by climbing-image elastic bands, in r²SCAN at 420 eV, in 64 sites with 2×2×2 k-points. The search then went on from its low forms and hops in 216 sites with one mean-value k-point. In all it took 64 relaxations and 20 bands in r²SCAN. r²SCAN's barrier is from single points on the deciding structures, at 520 eV with 2×2×2 k-points. HSE06's adds to each of those the change from r²SCAN to HSE06 in the 64-site cell, where both relaxed the forms and the bands. HSE06 had no search of its own. The number of unpaired electrons was held, and a path on which it changes could be lower. A charged cell has a uniform background, and no correction, which would nearly cancel in a barrier. There is no zero-point, thermal, spin–orbit or added dispersion term.", "known_errors": "Against measured barriers of interstitials, r²SCAN missed 13 in covalent semiconductors, mostly silicon, by 0.11 eV on average (at worst 0.75 too low); 5 of H, Li and He in TiO₂, SnO₂ and In₂O₃ by 0.42 eV on average (at worst 1.15 too low); and 10 loosely measured ones, most in nitrides, by 0.43 eV on average (at worst 1.15 too low). HSE06 did about as well. None was of a halogen or in HfO₂, ZrO₂ or Al₂O₃, and a measured barrier can include trapping or be along a harder direction. The search can miss a lower form or path. A second one, with other random starts and twice the effort, moved 3 of 97 barriers by over 0.1 eV. VASP, on the same structures, came within 0.02 eV of 18 r²SCAN barriers of closed-shell defects in hosts with a gap, on average, and 0.11 at worst.", "migration_barrier_eV": {"r2SCAN": 1.54, "HSE06": 1.66}, "r2SCAN_barrier_is_for_travel": "in all three dimensions", "directions": {"about": "These are r²SCAN's as relaxed, and those by extent count from form A. Directions and planes are in the conventional cell, and stand for their equivalents, which together may span more dimensions than one path does. All but the lowest had a lighter search, and so are upper bounds.", "r2SCAN_barriers_by_extent_of_travel_eV": {"in all three dimensions": 1.54}}, "path": {"about": "Structures and energies here are r²SCAN's as relaxed, before the final single points, and energies count from form A. A letter stands for all of a form's copies by symmetry, and a hop may be taken either way. Up to five of the lowest forms are listed, with those on the path. Other atoms than those named may lie well off their sites.", "forms": {"A": {"r2SCAN_energy_eV": 0.0, "is": "Hf between the sites. Nearest to the guest are 10 Ge at 2.60 to 2.99 Å."}}, "hops": [{"hop": 1, "between": ["A", "A"], "largest_moves": "Hf by 2.4 Å", "r2SCAN_energies_along_it_eV": [0.0, 0.52, 1.54, 0.87, 0.19, 0.0], "is_the_highest": true, "its_moments_or_occupations_change_on_the_way": true}], "a_sequence_of_hops_that_repeats": [1], "at_the_highest_saddle": "Nearest to the guest are 6 Ge at 2.60 to 2.62 Å."}, "other_spins_with_energies_over_this_lowest_form": [{"unpaired_electrons": 0, "is_a_closed_shell": true, "lowest_form_eV": {"r2SCAN": 0.08, "HSE06": 0.25}, "top_of_its_path_eV": {"r2SCAN": 1.51, "HSE06": 1.65}}], "r2SCAN_as_relaxed_by_sites_in_the_supercell_eV": {"64": 1.61, "216": 1.54, "64, for the larger cell's form and saddle": 1.61}, "structures": {"about": "The cells are the host's r²SCAN ones. The atoms are those within 4.5 Å of the guest, in Å from it, as r²SCAN relaxed them. The saddle needn't lie beside the lowest form.", "space_group": "Fd-3m (227)", "conventional_cell_ang": [[5.675, 0.0, 0.0], [0.0, 5.675, 0.0], [0.0, 0.0, 5.675]], "supercell_ang": [[0.0, -17.025, 0.0], [-17.025, 0.0, 0.0], [0.0, 0.0, -17.025]], "lowest_form": ["Hf 0.00 0.00 0.00", "Ge -1.54 1.53 -1.43", "Ge -1.55 -1.42 1.54", "Ge 1.42 1.55 1.54", "Ge 1.53 -1.54 -1.56", "Ge 2.87 -0.02 -0.03", "Ge 0.01 -2.87 -0.03", "Ge 0.01 -0.02 -2.89", "Ge -0.03 2.99 0.02", "Ge -0.03 0.03 2.99", "Ge -2.99 0.02 0.02"], "highest_saddle": ["Hf 0.00 0.00 0.00", "Ge 0.77 -2.37 -0.74", "Ge -0.77 2.37 0.74", "Ge 0.77 0.74 2.37", "Ge -0.78 -0.74 -2.37", "Ge 2.38 -0.76 0.76", "Ge -2.38 0.76 -0.77", "Ge 2.11 2.11 -2.11", "Ge -2.11 -2.11 2.11", "Ge -0.73 -3.63 0.74", "Ge 0.73 3.63 -0.74", "Ge 3.63 0.73 -0.73", "Ge -3.63 -0.73 0.73", "Ge -0.73 -0.74 3.63", "Ge 0.73 0.74 -3.63"]}, "warnings_in_any_run_including_those_set_aside": {"cutoff_below_recommended": "The cutoff of 420 eV is below the recommended 500 eV.", "neb_electronic_states": "The barrier may be based on energies from two different electronic states.", "changed_orbitals": "An atom's p, d or f electrons moved to other orbitals or atoms between two SCF runs.", "lost_moment": "An atom or the cell lost its initial magnetic moment.", "changed_spin": "The magnetic moment of an atom or the cell changed by 0.1 Bohr magnetons between two SCF runs.", "excitonic_instability": "This calculation may have missed a lower-energy state that has a band gap or unpaired electrons.", "gap_may_close": "The band gap may be spurious or overestimated because this calculation uses exact exchange with too few k-points.", "neb_end_point": "The last end point is at least 0.058 eV higher than another geometry on the same side of the energy maximum, so the barrier from this end point is underestimated."}, "run_times": ["a first look at one charge, with several r²SCAN relaxations side by side, in our DFT code (65 atoms): 906 s on 16 vCPUs (AMD EPYC).", "a stretch of the search, which is many r²SCAN relaxations and elastic bands, in our DFT code (65 atoms): 3,282 s on 16 vCPUs (AMD EPYC).", "r²SCAN single point, in our DFT code, 6 runs (65 atoms): 40 to 156 s each on 16 vCPUs (AMD EPYC, Intel Xeon).", "a stretch of the search, which is many r²SCAN relaxations and elastic bands, in our DFT code, 3 runs (65 to 217 atoms): 3,591 to 7,351 s each on 32 vCPUs (AMD EPYC, Intel Xeon).", "r²SCAN single point, at the higher cutoff and on the finer mesh, in our DFT code, 2 runs (217 atoms): 669 to 751 s each on 16 vCPUs (AMD EPYC).", "relaxations in r²SCAN and then in HSE06, in our DFT code, 2 runs (65 atoms): 460 to 1,134 s each on 16 vCPUs (AMD EPYC).", "elastic bands in r²SCAN and then in HSE06, with their ends' relaxations, in our DFT code (65 atoms): 2,153 s on 16 vCPUs (AMD EPYC).", "elastic bands in r²SCAN and then in HSE06, with their ends' relaxations, in our DFT code, 3 runs (65 atoms): 2,160 to 3,962 s each on 32 vCPUs (AMD EPYC, Intel Xeon).", "HSE06 single point, in our DFT code, 2 runs (65 atoms): 345 to 986 s each on 16 vCPUs (AMD EPYC).", "r²SCAN single points that test a closed shell against spin-polarised states, in our DFT code (217 atoms): 1,242 s on 32 vCPUs (AMD EPYC).", "r²SCAN and HSE06 single points that test a closed shell against spin-polarised states, in our DFT code, 2 runs (65 atoms): 1,935 to 2,097 s each on 16 vCPUs (AMD EPYC).", "r²SCAN and HSE06 single points that test a closed shell against spin-polarised states, in our DFT code (65 atoms): 1,413 s on 32 vCPUs (AMD EPYC).", "r²SCAN single point, at the higher cutoff and on the finer mesh, in our DFT code, 2 runs (217 atoms): 820 to 914 s each on 32 vCPUs (AMD EPYC)."]}